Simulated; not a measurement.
{"formula": "Mg9InAl2", "space_group": "P4/mmm", "property": "electric field gradients and quadrupole couplings", "method": {"name": "r²SCAN", "program": "dft", "known_error": "In our tests on 74 crystals, 83 quadrupole couplings of various elements lay typically 10% from the measured ones, and within 25% four times in five, though small ones can be far off."}, "notes": ["The gradients are for atoms at rest. Vzz is the tensor's principal value of largest size. A coupling is the size of eQVzz/h, for the isotope's tabulated quadrupole moment Q (Stone, IAEA, INDC(NDS)-0833, 2021). A site's number counts its element's sites in the structure's order.", "Spin–orbit coupling is left out, which can move the gradients at and beside In. In our tests it moved some heavy elements' by next to nothing, and Bi's in Bi₂Se₃ by over half."], "caution": "Some of these results are doubtful; see the notes after them.", "structure": {"cell": {"a": 4.388, "c": 13.198}, "sites": [["Mg", "1a", 0, 0, 0], ["Mg", "2e", 0, 0.5, 0.5], ["Mg", "2g", 0, 0, 0.336], ["Mg", "4i", 0, 0.5, 0.173], ["In", "1c", 0.5, 0.5, 0], ["Al", "2h", 0.5, 0.5, 0.3357]], "relaxed_in": "r²SCAN", "starting_structure": "a calculated one from the Alexandria database"}, "values": {"sites": {"Mg1": {"Vzz_1e21_V_per_m2": -0.11, "asymmetry": 0.0, "isotope": "25Mg", "quadrupole_coupling_size_MHz": 0.515, "highest_NQR_line_MHz": 0.155}, "Mg2": {"Vzz_1e21_V_per_m2": null}, "Mg3": {"Vzz_1e21_V_per_m2": -0.09, "asymmetry": 0.0, "isotope": "25Mg", "quadrupole_coupling_size_MHz": 0.42, "highest_NQR_line_MHz": 0.126}, "Mg4": {"Vzz_1e21_V_per_m2": null}, "In": {"Vzz_1e21_V_per_m2": null}, "Al": {"Vzz_1e21_V_per_m2": -0.08, "asymmetry": 0.0, "Vzz_axis": "along c", "isotope": "27Al", "quadrupole_coupling_size_MHz": 0.285, "highest_NQR_line_MHz": 0.086}}}, "ground_state": {"method": "r²SCAN", "program": "dft", "energy_above_hull_meV_per_atom": 17, "magnetic_order": "none"}, "notes_on_the_results": {"notes": ["In 10²¹ V/m², Vzz comes out as under 0.005 in size at Mg2, −0.1 (asymmetry 0.33) at Mg4 and +0.2 (asymmetry 0.00) at In. That isn't given as a value, since it changes much with the k-points.", "At Al, a coarser mesh of k-points changes the gradient by 14%.", "By Löwdin's projections, Al's p orbital along the axis of Vzz holds 1.16 electrons, and the two across it 1.16 each on average. These counts move charge from anions to cations, so they compare only between sites with like neighbours, and to about 0.03 electron. In our tests an imbalance of under 0.2 electron followed the gradient poorly.", "At Mg1 and Mg3, a coarser mesh of k-points may change the gradient by up to a quarter, or by 0.04 × 10²¹ V/m² where it is small."]}, "run_times": {"this_property": ["r²SCAN single point with electric field gradients (12 atoms, 726 k-points): 8 s on 16 vCPUs (AMD EPYC).", "r²SCAN single point with electric field gradients (12 atoms, 384 k-points): 16 s on 4 vCPUs (AMD EPYC).", "r²SCAN single point (12 atoms, 384 k-points): 23 s on 4 vCPUs (AMD EPYC).", "Together these used 4.7 vCPU-minutes."]}}